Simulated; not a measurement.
{"formula": "LiFeBO3", "space_group": "P1", "property": "orbital make-up of the electronic states", "method": {"name": "r²SCAN+U (U = 2.5 eV on Fe), with Löwdin's projections of the states", "program": "our DFT code", "known_error": "In our tests on eleven compounds of Cr to Ni, VASP's U, which acts on other orbitals than our DFT code's, gave the d states 1 to 9 points more of the valence edge, in one made the lowest empty state another band's, and moved the d states' centre up by up to 0.4 eV and the anion's p down by up to 0.6 in the five where those were compared, while another choice of orbitals often changes a share by 10 to 60% of itself."}, "notes": ["Our DFT code projects the states on free atoms' orbitals, made orthogonal by Löwdin's method, and our own script averages over energy, so counts and shares are approximate.", "A shell's centre is the mean energy of the middle 80% of its filled states, over all its element's atoms, and its marks are the means around their 10% and 90% points. Its count includes its share of the bonds, so a formally empty shell has one too.", "What a shell has below the lowest energy that is counted, as in the 2s bands of N, O and F, is left out, so its count can be short.", "Energies are from the valence-band top, and states are counted down to −12 eV. A shell may have gaps between its marks, so its centre is a mean and needn't be a level. Weight in a distant band can pull a mark far out, and the centre too.", "The U lowers the filled states of the shell that it acts on and raises the empty ones, so these figures depend on its size.", "The shares of the highest filled and the lowest empty state are means over any states that are degenerate with them. Those within 0.3 eV can differ, since a flatter band nearby can outweigh that state.", "The rest of the states lies in shells that aren't named, such as most elements' outer s, or in no orbital, as between the atoms. At the lowest empty state it is so large that the named shells are a poor description. Most metals' empty p shells aren't projected on, so their neighbours' counts and shares take in part of that weight.", "The remaining notes are on the crystal's structure and ground state.", "In our tests on oxides, the gap in r²SCAN with a U missed measured ones by 0.5 eV on average, and was about as often too wide as too narrow.", "r²SCAN+U can choose the wrong magnetic order, or give one to a crystal that really has none.", "With a U, an order of the d orbitals can distort a crystal far more than it really does."], "caution": "The crystal's structure or ground state is in some doubt; see the notes after the results.", "values": {"filled_shells": {"Fe 3d": {"electrons_per_atom": 6.2, "centre_eV": -3.29, "lower_mark_eV": -6.1, "upper_mark_eV": -0.3}, "B 2p": {"electrons_per_atom": 1.1, "centre_eV": -5.98, "lower_mark_eV": -7.2, "upper_mark_eV": -3.7}, "O 2p": {"electrons_per_atom": 5.1, "centre_eV": -4.33, "lower_mark_eV": -7.3, "upper_mark_eV": -1.8}}, "shares_within_0.3_eV_of_the_valence_band_top_percent": {"Fe 3d": 90, "O 2p": 9, "B 2p": 1, "the rest": 1}, "shares_within_0.3_eV_of_the_conduction_band_bottom_percent": {"Fe 3d": 60, "O 2p": 4, "B 2p": 1, "the rest": 35}, "shares_of_the_highest_filled_state_percent": {"Fe 3d": 90, "O 2p": 9, "the rest": 1}, "shares_of_the_lowest_empty_state_percent": {"Fe 3d": 40, "O 2p": 3, "the rest": 57}, "other_spins_edge_below_the_valence_band_top_eV": 0.03, "other_spins_edge_above_the_conduction_band_bottom_eV": 0.06, "top_and_bottom_have_opposite_spins": true}, "structure": {"cell": {"a": 3.123, "b": 8.057, "c": 8.065, "alpha": 60.19, "beta": 89.07, "gamma": 89.14}, "sites": [["Li", "1a", 0, 0, 0], ["Li", "1a", 0.0043, 0.2523, 0.4308], ["Li", "1a", 0.9684, 0.5698, 0.6852], ["Fe", "1a", 0.469, 0.2892, 0.0722], ["Fe", "1a", 0.4891, 0.6408, 0.3243], ["Fe", "1a", 0.5194, 0.8922, 0.7206], ["B", "1a", 0.0031, 0.6078, 0.039], ["B", "1a", 0.4906, 0.2744, 0.7048], ["B", "1a", 0.9772, 0.9408, 0.3708], ["O", "1a", 0.0123, 0.1367, 0.2645], ["O", "1a", 0.0447, 0.5212, 0.2348], ["O", "1a", 0.0578, 0.803, 0.9269], ["O", "1a", 0.4714, 0.4716, 0.6171], ["O", "1a", 0.4965, 0.1858, 0.5957], ["O", "1a", 0.5016, 0.1658, 0.9018], ["O", "1a", 0.9073, 0.5, 0.9546], ["O", "1a", 0.9422, 0.8353, 0.28], ["O", "1a", 0.9804, 0.8509, 0.567]], "relaxed_in": "r²SCAN+U (U = 2.5 eV on Fe)", "starting_structure": "a calculated one from the Materials Project"}, "ground_state": {"method": "r²SCAN+U", "program": "our DFT code", "energy_above_hull_meV_per_atom": 6, "magnetic_order": "ferrimagnetic", "kind_of_order_is_decided_in_this_method": false}, "notes_on_the_results": {"notes": ["The remaining notes are on the crystal's structure and ground state.", "The crystal's relaxation began in space group P-6 with 18 atoms in the primitive cell, and didn't keep that symmetry.", "Another structure of this formula, one from the Materials Project in space group Cc, lies 5 meV per atom below the crystal.", "The lowest calculated mixture of competing phases rests on the fitted energy of Fe, with which that metal's compounds are usually off by 0.1 eV for each of its atoms, and seldom by over 0.3. Alloys and other metal-rich compounds of Fe are left out in r²SCAN+U, and one of them might lower the mixture.", "The magnetic order is undecided, since the lowest states are too close to rank with confidence.", "The electrons with a U may settle in several states, and this is the lowest that a search found in this cell."]}, "run_times": {"this_property": ["Our DFT code, r²SCAN+U single point with density of states (18 atoms, 128 k-points, 1,152-point k-mesh for the density of states, spin-polarised): 4.3 min on 16 vCPUs (Intel Xeon)."]}}